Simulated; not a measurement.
{"fragment": "cyclo[C(CH2CH3)CH2CH2CH2CH]", "formula": "C7H12", "face": "Rh(100)", "about": "Part of a network of reactions for the thermal atomic layer deposition of Rh on itself. The slab was cut from the crystal at rev-vdW-DF2's lattice (a = 3.811 Å), and is 7.6 Å thick, with its lowest 60% of atoms held. In rev-vdW-DF2 its surface energy is 14% above that of the lowest face that was tried, (111). In rev-vdW-DF2's tests of this slab with Cl, CO and an adatom, a finer k-mesh than the energies' moved an energy of adsorption by up to 0.01 eV (0.6%), a wider cell (where the site was the same) by 0.007 eV (0.4%), and more held layers by 0.02 eV (1.1%), where the percentages are of those energies' mean size.", "method": "Plane-wave PAW DFT. rev-vdW-DF2 made the structures and vibrations, from starts that learned potentials proposed, and r²SCAN+rVV10, optB88-vdW and RPBE are single points on those structures. optB88-vdW is close kin to rev-vdW-DF2, so their agreement shows little, and RPBE has no dispersion, so it binds large fragments too weakly. A star marks what is adsorbed. Each fragment is alone in its cell on a clean face, where a film that grows is crowded and rough. Energies are electronic, with no zero-point energy unless they say so. The slab is Rh80, with its lowest 48 atoms held, in a cell of 1.16 nm² by 25 Å, with a dipole correction. Its k-mesh is 2×2 shifted for structures and 3×3 for energies, which are extrapolated from a Gaussian smearing of 0.2 eV. Each energy had a search for lower electronic states. rev-vdW-DF2's also tested for a magnet, and the other methods have spin only where it found one. Free molecules and solids were relaxed in rev-vdW-DF2 too, in cells and meshes of their own, and each method has one cutoff for them and the slab. Atoms count as bonded within 1.22 times the sum of their covalent radii plus 0.1 Å, and hollows of different stacking aren't told apart. Wavenumbers are with the slab held still, so by the reduced mass the stretch of a bond to one of its atoms is too low, by up to about half where that atom is much the lighter.", "search": "The learned potential PET-MAD relaxed 112 starts, which were made by docking it at random sites. It then tried 96 changes to the lowest. Another learned potential relaxed 144 more starts. DFT relaxed 5 of the proposed structures.", "known_errors": ["Against 9 binding energies of H, O and small molecules on Ru, Rh and Ir, derived from measurements, the mean absolute error was 0.33 eV (29% of the mean size) in rev-vdW-DF2, 0.49 (43%) in r²SCAN+rVV10, 0.33 (29%) in optB88-vdW and 0.29 (25%) in RPBE. In rev-vdW-DF2, all of them were too strong. RPBE's error is mostly that of NH₃ and two alkanes, which it binds too weakly or not at all. In rev-vdW-DF2, 7 differences between them of over 0.2 eV (0.61 on average) were 25% off, and 100% had the right sign. So rev-vdW-DF2 missed our pass mark (0.2 eV and 25%, with differences under 50% off and 85% right in sign). Trends between faces are barely tested. No measured case had a halogen, a precursor or a large ligand, or was on Mo or a compound.", "A random 75 early fragments were searched again, about three times as hard and from another seed. In rev-vdW-DF2 that found a state over 0.1 eV lower (3% of a mean formation energy) in 6 of them, by at most 0.8 eV. The larger ones among them had had about 50 to 65 starts on PET-MAD, where later ones have 112."], "first_starts_that_became_something_else_on_PET-MAD": {"cyclo[C(CH2CH3)CCH2CH2CH2]* + H*": 5, "cyclo[C(CHCH3)CH2CH2CH2CH]* + H*": 1}, "adsorption_energy_eV": {"reaction": "cyclo[C(CH2CH3)CH2CH2CH2CH](g) → cyclo[C(CH2CH3)CH2CH2CH2CH]*", "rev-vdW-DF2": -1.63, "r²SCAN+rVV10": -2.04, "optB88-vdW": -1.63, "RPBE": 0.18, "range": "2.22 eV, 162% of their mean size (0.41 eV without RPBE)", "signs": "differ, but only by RPBE's"}, "formation_energy_eV": {"reaction": "7 CH4(g) → cyclo[C(CH2CH3)CH2CH2CH2CH]* + 8 H2(g)", "rev-vdW-DF2": 4.25, "r²SCAN+rVV10": 4.62, "optB88-vdW": 4.25, "RPBE": 6.97, "range": "2.72 eV, 54% of their mean size (0.37 eV without RPBE)", "signs": "agree"}, "desorption": {"about": "Whole, by detailed balance with an ideal gas, assuming that every collision sticks with no barrier, on 15 sites a nm². It may react sooner. The adsorbate's atoms vibrate harmonically on a rigid slab, with imaginary modes and those under 50 cm⁻¹ raised to that, which understates the entropy of what is loosely bound.", "°C": [200, 300, 400], "rev-vdW-DF2_zero_point_change_on_adsorbing_eV": -0.1, "free_energy_of_adsorption_at_10_Pa_eV": {"rev-vdW-DF2": [-0.35, -0.06, 0.22], "r²SCAN+rVV10": [-0.75, -0.46, -0.18], "optB88-vdW": [-0.34, -0.05, 0.23]}, "log10_rate_constant_per_s": {"rev-vdW-DF2": [0.2, 3.3, 5.5], "r²SCAN+rVV10": [-4.0, -0.2, 2.5], "optB88-vdW": [0.3, 3.4, 5.5], "range": [4.3, 3.6, 3.0]}, "unbound_at_this_structure_or_too_weakly_bound_for_a_rate_in": ["RPBE"]}, "in_rev-vdW-DF2": {"bonded": "C to 1 Rh; C to 2 Rh", "bonds_to_the_slab_Å": {"C8–Rh(s)": [2.14], "C9–Rh(s)": [2.26, 2.39]}, "own_bonds_Å": {"C1–C5": 1.52, "C5–C8": 1.51, "C8–C9": 1.46, "C9–C11": 1.52, "C11–C14": 1.53, "C8–C17": 1.53, "C14–C17": 1.53}, "bader_charge_e": -0.08, "bader_charges_e": {"C1": 0.01, "C5": 0.04, "C8": -0.07, "C9": -0.18, "C11": 0.04, "C14": 0.03, "C17": 0.03}, "work_function_eV": {"clean": 5.37, "with_it": 4.36}, "d_band_centre_of_the_bonded_atoms_when_clean_eV": -1.69, "largest_move_of_a_slab_atom_Å": 0.2, "wavenumbers_cm-1": "53 65 78 135 171 179 195 230 250 276 323 415 442 563 609 722 742 811 829 872 892 934 938 977 1010 1022 1033 1068 1082 1153 1167 1183 1193 1227 1240 1265 1280 1321 1338 1383 1389 1393 1403 1413 1429 2610 2648 2742 2743 2786 2860 2879 2896 2953 2970 2995 3021", "poses_and_their_eV_above_it_on_the_structures_mesh": [["C to 1 Rh; C to 2 Rh", 0.0], ["H to 1 Rh; C to 1 Rh; C to 2 Rh", 0.02], ["C to 1 Rh (×2)", 0.05], ["C to 1 Rh (×2)", 0.08]], "structure_Å": "C1 0.00 0.00 3.03; H2 0.62 0.43 3.83; H3 -1.06 0.12 3.30; H4 0.19 0.62 2.12; C5 0.34 -1.46 2.77; H6 -0.41 -1.92 2.08; H7 0.19 -2.03 3.71; C8 1.76 -1.74 2.31; C9 2.19 -3.10 2.00; H10 1.40 -3.88 2.07; C11 3.51 -3.37 2.71; H12 4.21 -4.03 2.16; H13 3.28 -3.89 3.66; C14 4.09 -1.97 2.97; H15 4.78 -1.94 3.83; H16 4.70 -1.64 2.09; C17 2.86 -1.07 3.12; H18 3.05 -0.03 2.83; H19 2.54 -1.05 4.18; Rh(s) 2.09 -1.74 0.20; Rh(s) 2.10 -4.48 0.05"}, "run_times": ["a search for a fragment's poses with the learned potential PET-MAD (99 atoms): 1,009 s on 16 vCPUs (Intel Xeon).", "relaxations with a learned potential, and not DFT (99 atoms): 17 s on one shared H100.", "rev-vdW-DF2 relaxation of a slab, 6 runs (80 to 99 atoms): 67 to 485 s each on 16 vCPUs (AMD EPYC, Intel Xeon).", "rev-vdW-DF2 single point on a slab, with a search for lower electronic states, 4 runs (80 to 99 atoms): 36 to 544 s each on 16 vCPUs (AMD EPYC).", "r²SCAN+rVV10 single point on a slab, with a search for lower electronic states, 2 runs (80 to 99 atoms): 157 to 465 s each on 16 vCPUs (AMD EPYC, Intel Xeon).", "optB88-vdW single point on a slab, with a search for lower electronic states, 2 runs (80 to 99 atoms): 113 to 129 s each on 16 vCPUs (AMD EPYC, Intel Xeon).", "RPBE single point on a slab, with a search for lower electronic states, 2 runs (80 to 99 atoms): 48 to 153 s each on 16 vCPUs (AMD EPYC, Intel Xeon).", "rev-vdW-DF2 force constants of an adsorbate by finite differences in the DFT code, 4 runs (99 atoms): 631 to 2,718 s each on 16 vCPUs (AMD EPYC, Intel Xeon)."]}